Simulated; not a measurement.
{"film": "amorphous In–Zn oxide (In:Zn = 1:2)", "defect": "one added O", "series": "Added O atoms in amorphous In–Zn oxide (In:Zn = 1:2), from site to site", "method": "Plane-wave PAW DFT in our DFT code, at the one k-point (¼, ¼, ¼) and at the film's own fixed lattice. r²SCAN found the structures, with the middle of a smooth cutoff at 330 eV in the searches and then at 540 eV. HSE06, DD-PBE0 and HISS are single points at those structures, at 510 eV. DD-PBE0 has 1/ε∞ = 0.249 of exact exchange, by the film's calculated ε∞, and HISS is a double range-separated hybrid. An even number of electrons was relaxed without spin, and then tested for a lower magnetic state in r²SCAN, but in the hybrids only at a peroxide's saddles with a narrow gap. \"HSE06, relaxed\" is no single point, but has each structure converged again in HSE06. At each charge DFT relaxed starting structures about the site. Where a first round of those gave a form of the wanted sort, with an even number of electrons, a learned potential proposed more. The lowest form of that sort was taken, which needn't be the lowest in the cell. Where hops were searched, it then settled, step by step, into any lower minimum that it reaches with its charge kept, either over less than 0.2 eV or, if that minimum is no hop away, by a way no higher than its lowest hop. The film wasn't annealed about it. At −2 the added O is an oxide ion like the rest, and is taken to be the one that is left over when all O are matched to the perfect film's sites by the least movement. At 0 two O are bonded, as a peroxide. The first starts lay within about 3.5 Å of the chosen O, and were followed wherever they relaxed to. The charge −1, which has one hole within 4.2 Å of the added O, was searched from their forms. A single hole counts as trapped if two atoms have at least 0.45 of its spin in r²SCAN, by Hirshfeld's moments. r²SCAN tends to spread a hole, and to distort the film too little about it. It may find none where a hybrid would, and the hybrids' single points may bind one too weakly. That, or a missed form, would make the correlation energy U too low. So a hole was also relaxed in HSE06 directly, with the metals pushed back from one O near the defect, and the spin set there. It began from r²SCAN's lowest minimum, or from the form with no hole, and r²SCAN's starts may include its result. In \"HSE06, relaxed\", levels and comparisons between sites take the lower of the two forms, unless that hole went over 4.2 Å away. Where it's over 0.1 eV the lower, those comparisons leave out the other methods' values that involve this charge, as a film's means always do. They leave out those values in every method where HSE06's hole didn't stay at the defect, and r²SCAN's lies over 0.2 eV above one that spread or went elsewhere. A formation energy has the Fermi level at the same method's conduction edge, counts O from ½O₂ at rest, and has Kumagai and Oba's correction for a charge's images. A level (q/q′) is the Fermi level at which those charges' lowest forms tie. Unless they say otherwise, levels are counted from the same method's conduction edge in the perfect cell, with its atoms at rest, so a positive one is in the band. The valence edge is that cell's highest filled level, and a level under it means that the holes would rather be in the band. Two charges' forms may lie at different places, and what is calculated from both then includes the energy of that move. The edges are from a 2×2×2 mesh through Γ. Electrons that spread over more than a quarter of the atoms are the band's, and give no value. Atoms' charges and spins, lengths and harmonic wavenumbers are r²SCAN's, the last with all but the defect's own atoms held. A free energy adds the ideal gases, those atoms' modes and an O₂'s spin states, less the chosen O's three modes for each O of the film that those atoms include or replace, and no other change in the film's vibrations or edges. To see whether the glass itself had relaxed, each of r²SCAN's forms was undone and relaxed, which can miss a gain. A form one hop away wasn't, and may include one. It's the end of a hop that was recorded, and others may end lower. In, Ga and Zn count as bonded to O, F or N within 2.65, 2.35 and 2.5 Å, and to Cl within 0.35 more. Two anions are bonded within 2.1 Å, or 2.3 with Cl. A metal's count of O leaves out an added O₂. Its bond to O is broken or made if it passes that length by 0.15 Å on both sides. Coordinates are in Å from the middle of the defect's anions, or from the O that has most of a lone hole, as are a form's distances to the chosen site and to other forms. The film's change leaves out any atom that is added or taken out, with its bonds.", "film's_making": "The film is modelled by 7 cubic, periodic and stoichiometric cells of 156 atoms, with no surface and no hydrogen of their own. A learned potential cooled each from a melt, at 10 K/ps from 1,900 to 700 K, at no pressure. 1 more of this film's cells was dropped for beginning to crystallise. r²SCAN relaxed the cells to zero pressure, though a cube keeps a shear stress of about 1 GPa, and aged them: it put a vacancy (neutral, and +2) or a proton at each O, or a hydride beside each metal atom, relaxed, undid that and relaxed again, and kept any form that was over 0.04 eV lower with no O–O or metal–metal bond. A wider search can still find lower ones. A sputtered or ALD film isn't made so, and its structure may differ.", "known_errors": "At 30 sites of ten such defects in three compositions, r²SCAN's search was repeated with up to twice the starts and other random shakes. Of their 55 forms, 51 kept their energy within 0.05 eV. The other four differed by 0.3 to 0.5 eV (20 to 35% of r²SCAN's mean gap), two each way, so a search can miss a lower form. In cells four times as large, relaxed again in r²SCAN at the lower cutoff and with no new search, 55 formation energies moved by 0.13 eV, and 39 levels by 0.12 (root mean squares; both about 9% of that gap). Those of charged added O, of two holes and of two trapped electrons moved by up to 0.5. At the same structures, 16 r²SCAN levels differed in VASP by 0.04 eV, and 47 formation energies by 0.08 (root mean squares; 3 and 6% of that gap). From each method's conduction edge, 27 two-electron levels of added O, and of N, F or Cl in an O's place, lay on average 0.60 eV higher in r²SCAN than in the RPA with G₀W₀'s edge, and 0.42 higher in HSE06 (20 and 14% of G₀W₀'s gap). DD-PBE0's and HISS's differed from the RPA's by 2 and 4% of it (root mean squares).", "lab_check": "No energy or level of this defect in an amorphous film was compared with a measurement, so those and their trends with composition are unchecked. We found no sound measured energy of a peroxide of In, Ga or Zn. In crystals, the enthalpies of making Li₂O₂, SrO₂ and BaO₂ from their metals' oxides and O₂ were compared with measured ones, at 298 K and with r²SCAN's harmonic modes. HSE06's were too high by 0.29 eV for each added O (a root mean square; 49% of their size), which misses our bar of 0.2 eV, DD-PBE0's by 49%, HISS's by 41% and r²SCAN's by 27%. HSE06's changes between metals were off by 17% of the measured changes, within our bar of 50%. HSE06's gap of amorphous InGaZnO₄ is 21% under measured ones, and DD-PBE0's and HISS's are 8 to 9% over.", "cell": {"atoms": "In24 Zn48 O84", "side_Å": 12.44, "film's_density_g/cm³": 6.17}, "site": "cell 7, site 140, an O that was chosen at random, apart from its cell's others, though its defect then led to a lower form of the cell", "cell's_gap_eV": {"r²SCAN": 0.88, "HSE06": 1.97, "DD-PBE0": 2.65, "HISS": 2.87, "HSE06, relaxed": 2.02}, "calculated_static_permittivity_in_the_correction": 14.1, "charges": [{"charge": "0", "starting_structures": "45", "it_is": "a peroxide ion", "bonds": ["O–O at 1.511 Å"], "its_anions": [{"atom": "O", "its_metals_(and_how_many_O_each_has)": "Zn at 1.97 Å (4 O), Zn at 2.23 Å (4 O), In at 2.33 Å (6 O)", "Bader_charge_e": -0.72}, {"atom": "O", "its_metals_(and_how_many_O_each_has)": "Zn at 1.93 Å (4 O), Zn at 2.12 Å (4 O), Zn at 2.47 Å (5 O)", "Bader_charge_e": -0.69}], "from_the_chosen_site_Å": 3.16, "film's_change": {"furthest_move": "O by 0.45 Å"}, "atoms_within_3.5_Å_xyz": "O -0.01 -0.41 -0.63; O 0.01 0.41 0.63; Zn 1.86 0.92 0.41; Zn -0.30 1.08 -1.90; Zn 0.38 -0.57 2.47; Zn -1.69 -1.88 -0.62; In 1.44 -2.21 -0.33; Zn -2.33 1.22 0.66; O -1.73 2.13 -0.93; O -2.80 -0.71 0.31; O 2.90 -0.68 -0.19; O 1.75 -1.82 1.89; O -0.42 -3.22 0.00; O -1.06 -1.79 2.80", "its_own_atoms'_wavenumbers_cm⁻¹": [816, 455, 446, 332, 310, 208], "formation_energy_eV": {"r²SCAN": 0.33, "HSE06": 0.49, "DD-PBE0": 0.48, "HISS": 0.37, "HSE06, relaxed": 0.47}, "to_add_for_a_free_energy_eV": {"against": "0.2 bar of O₂"}}, {"charge": "−1", "starting_structures": "8, of which 7 spread the hole over many atoms", "its_anions": [{"atom": "O", "its_metals_(and_how_many_O_each_has)": "Zn at 1.89 Å (4 O), Zn at 1.98 Å (4 O), Zn at 2.07 Å (5 O)", "Bader_charge_e": -0.96, "spin": 0.54}], "atoms_with_at_least_0.1_of_the_hole's_spin": [{"atom": "O", "its_metals_(and_how_many_O_each_has)": "Zn at 1.89 Å (4 O), Zn at 1.98 Å (4 O), Zn at 2.07 Å (5 O)", "Bader_charge_e": -0.96, "spin": 0.54, "is_the_defect's_own_atom": true}, {"atom": "O", "its_metals_(and_how_many_O_each_has)": "Zn at 1.90 Å (4 O), Zn at 2.05 Å (4 O), In at 2.18 Å (6 O)", "Bader_charge_e": -1.08, "spin": 0.37, "from_the_first_Å": 2.25, "is_the_defect's_own_atom": false}], "from_the_chosen_site_Å": 3.23, "film's_change": {"furthest_move": "O by 0.67 Å", "move_over_0.5_Å": "1 O"}, "atoms_within_3.5_Å_xyz": "O 0.00 0.00 0.00; Zn 1.77 0.14 -0.64; Zn 0.36 -1.23 1.50; Zn -2.01 0.42 -0.24; O 0.08 -1.28 -1.85; O 0.43 0.29 2.78; Zn -0.25 0.31 -2.82; O -1.70 1.41 -1.90; O -2.52 0.30 1.68; O -2.74 -1.41 -0.64; O 0.92 2.96 0.65; O 1.74 -2.52 0.94; O 3.03 0.32 1.09; O -1.05 -2.50 1.85; In 1.75 1.77 2.17; Zn -1.55 -2.50 -1.62; O 2.95 -1.40 -1.14; In 1.45 -2.90 -1.30; O 2.82 1.63 -1.27", "formation_energy_eV": {"r²SCAN": 0.01, "HSE06": 0.21, "DD-PBE0": -0.1, "HISS": -0.27, "HSE06, relaxed": 0.18}, "of_which_the_images'_correction_in_r²SCAN_eV": 0.1, "the_hole_as_it_relaxed_in_HSE06_directly,_with_that_method's_lengths_and_spins": {"its_anions": [{"atom": "O", "its_metals_(and_how_many_O_each_has)": "Zn at 2.01 Å (4 O), In at 2.21 Å (6 O), In at 2.27 Å (5 O), In at 2.29 Å (6 O)"}], "atoms_with_at_least_0.1_of_the_hole's_spin": [{"atom": "O", "its_metals_(and_how_many_O_each_has)": "Zn at 1.95 Å (5 O), Zn at 1.97 Å (4 O), In at 2.22 Å (6 O), Zn at 2.25 Å (5 O)", "spin": 0.37, "is_the_defect's_own_atom": false}, {"atom": "O", "its_metals_(and_how_many_O_each_has)": "Zn at 1.94 Å (5 O), In at 2.14 Å (6 O), Zn at 2.17 Å (5 O), In at 2.33 Å (6 O)", "spin": 0.21, "from_the_first_Å": 2.58, "is_the_defect's_own_atom": false}, {"atom": "O", "its_metals_(and_how_many_O_each_has)": "Zn at 1.92 Å (4 O), Zn at 1.95 Å (5 O), Zn at 2.03 Å (4 O), In at 2.21 Å (6 O)", "spin": 0.15, "from_the_first_Å": 2.57, "is_the_defect's_own_atom": false}, {"atom": "Zn", "spin": 0.12, "from_the_first_Å": 1.95, "is_the_defect's_own_atom": false}], "from_the_chosen_site_Å": 5.33, "from_the_other_charges'_forms_Å": {"0": 5.3, "−2": 0.0}, "film's_change": {"furthest_move": "O by 1.59 Å", "move_over_0.5_Å": "13 O and 5 Zn", "bonds_broken": "3 In–O and 9 Zn–O", "bonds_made": "3 In–O and 10 Zn–O"}, "formation_energy_eV": {"HSE06, relaxed": 0.21}}}, {"charge": "−2", "starting_structures": "39", "it_is": "an oxide ion", "its_anions": [{"atom": "O", "its_metals_(and_how_many_O_each_has)": "Zn at 1.99 Å (4 O), In at 2.24 Å (6 O), In at 2.26 Å (5 O), In at 2.30 Å (6 O)", "Bader_charge_e": -1.29}], "from_the_chosen_site_Å": 5.37, "film's_change": {"furthest_move": "O by 1.57 Å", "move_over_0.5_Å": "12 O and 6 Zn", "bonds_broken": "2 In–O and 10 Zn–O", "bonds_made": "3 In–O and 11 Zn–O"}, "atoms_within_3.5_Å_xyz": "O 0.00 0.00 0.00; Zn 1.55 0.36 1.20; In -1.89 -0.62 1.02; In 1.00 -1.26 -1.59; In -1.29 1.10 -1.55; O -0.90 -0.86 -2.47; O -1.35 1.40 2.04; O 2.13 0.54 -1.78; O 1.21 -2.61 -0.01; Zn 0.43 -2.35 1.69; O -1.56 -2.51 0.00; O -2.93 0.35 -0.51; O 1.86 2.24 0.75; Zn 0.07 2.71 1.71; O 0.18 2.51 -2.05; O -0.90 -1.60 2.77; O 1.26 0.23 3.23", "its_own_atoms'_wavenumbers_cm⁻¹": [471, 414, 328], "formation_energy_eV": {"r²SCAN": -0.78, "HSE06": -0.93, "DD-PBE0": -1.54, "HISS": -2.05, "HSE06, relaxed": -0.98}, "of_which_the_images'_correction_in_r²SCAN_eV": 0.39, "to_add_for_a_free_energy_eV": {"against": "0.2 bar of O₂"}}], "between_the_charges'_forms_in_r²SCAN_Å": {"0 and −1": 1.2, "0 and −2": 5.3, "−1 and −2": 4.6}, "levels_from_the_conduction_edge_eV": {"(0/−2)": {"r²SCAN": -0.55, "HSE06": -0.71, "DD-PBE0": -1.01, "HISS": -1.21, "HSE06, relaxed": -0.73}, "(0/−1)": {"r²SCAN": -0.32, "HSE06": -0.27, "DD-PBE0": -0.57, "HISS": -0.64, "HSE06, relaxed": -0.29}, "(−1/−2)": {"r²SCAN": -0.79, "HSE06": -1.14, "DD-PBE0": -1.45, "HISS": -1.78, "HSE06, relaxed": -1.17}}, "those_levels_over_the_valence_edge_eV": {"(0/−2)": {"r²SCAN": 0.33, "HSE06": 1.26, "DD-PBE0": 1.64, "HISS": 1.66, "HSE06, relaxed": 1.29}, "(0/−1)": {"r²SCAN": 0.57, "HSE06": 1.7, "DD-PBE0": 2.08, "HISS": 2.23, "HSE06, relaxed": 1.73}, "(−1/−2)": {"r²SCAN": 0.09, "HSE06": 0.83, "DD-PBE0": 1.2, "HISS": 1.09, "HSE06, relaxed": 0.86}}, "correlation_energy_U,_the_second_electron's_level_less_the_first's_eV": {"r²SCAN": -0.47, "HSE06": -0.87, "DD-PBE0": -0.88, "HISS": -1.14, "HSE06, relaxed": -0.87}, "stablest_of_these_charges_at_the_conduction_edge,_before_any_hop": {"r²SCAN": "−2", "HSE06": "−2", "DD-PBE0": "−2", "HISS": "−2", "HSE06, relaxed": "−2"}, "those_methods_agree_on_it": true, "notes": ["Adding this defect and undoing it lowered the cell by 0.24 eV in r²SCAN, so the search began again from the lower cell, in which the chosen O may have moved, and all values are counted from that.", "At charge −2, this is the form into which it settled while its hops were searched, 0.17 eV under the first search's lowest in r²SCAN.", "At charge −1, r²SCAN's search also reached a form that is 0.34 eV lower, but isn't counted, as it spreads its hole over many atoms."], "note_on_the_runs": "A run of rough relaxations has up to four, with the time of all and the steps of the longest.", "run_times": ["rough r²SCAN relaxations of a search, in our DFT code, 75 runs (156 to 157 atoms): 73 to 1,763 s each on 4 vCPUs (AMD EPYC, Intel Xeon).", "relaxations with a learned potential, and not DFT, 4 runs (157 atoms): 6 to 7 s each on one shared H100.", "r²SCAN relaxation and single point, in our DFT code, 8 runs (156 to 157 atoms): 181 to 656 s each on 8 vCPUs (AMD EPYC, Intel Xeon).", "single points in HSE06, DD-PBE0, HISS, with the search for lower states, in our DFT code, 7 runs (156 to 157 atoms): 35 to 111 s each on one H100.", "HSE06 relaxation and single point, in our DFT code, 9 runs (156 to 157 atoms): 21 to 67 s each on one H100.", "r²SCAN force constants by finite differences, in our DFT code, 6 runs (156 to 157 atoms): 149 to 594 s each on 8 vCPUs (AMD EPYC, Intel Xeon).", "the molecule O₂ in each method, in our DFT code (2 atoms): 65 s on one H200.", "rough r²SCAN relaxations of a search, in our DFT code (156 atoms): 7 s on one H200.", "single points in r²SCAN, HSE06, DD-PBE0, HISS, with the search for lower states, in our DFT code (156 atoms): 104 s on one H100.", "single points in HSE06, with the search for lower states, in our DFT code (156 atoms): 41 s on one H100.", "r²SCAN relaxation and single point, in our DFT code (156 atoms): 11 s on one H200."]}